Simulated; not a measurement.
{"formula": "Ca3Ga4O9", "space_group": "Cmm2", "property": "surface energy and band edges", "of": {"face": "(1 1 0)", "terminations": ["GaO, with CaO at 0.15 Å beneath it as cut", "CaO, with O at 0.77 Å beneath it as cut"]}, "method": {"name": "r²SCAN on a slab", "program": "dft"}, "notes": ["The cut breaks 11.9 Ca–O (2.37 to 2.97 Å) and 5.1 Ga–O (1.83 to 1.87 Å) bonds per nm², for the two new faces together.", "The slab's two sides differ, so its energy and stress are their means, and any pair of numbers is in the order of the terminations.", "The slab is bare and stoichiometric. A learned potential (PET-OMat) chose its cut.", "The remaining notes are on the crystal's structure and ground state.", "The gap in r²SCAN is typically 20 to 30% too narrow, by our tests."], "caution": "Some of these results are doubtful; see the notes after them.", "structure": {"cell": {"a": 14.347, "b": 16.776, "c": 5.308}, "sites": [["Ca", "2a", 0, 0, 0], ["Ca", "4d", 0.2401, 0, 0.0519], ["Ca", "4e", 0, 0.4022, 0.0957], ["Ca", "8f", 0.1295, 0.2097, 0.0382], ["Ga", "4d", 0.3878, 0, 0.612], ["Ga", "4e", 0, 0.2624, 0.5321], ["Ga", "8f", 0.1088, 0.0941, 0.5149], ["Ga", "8f", 0.2005, 0.3346, 0.565], ["O", "2b", 0, 0.5, 0.7801], ["O", "4c", 0.25, 0.25, 0.7611], ["O", "4d", 0.1021, 0, 0.343], ["O", "4d", 0.3914, 0, 0.2727], ["O", "4e", 0, 0.1543, 0.4039], ["O", "4e", 0, 0.2718, 0.8691], ["O", "8f", 0.1006, 0.3048, 0.3646], ["O", "8f", 0.1133, 0.0899, 0.8506], ["O", "8f", 0.1697, 0.4149, 0.7782], ["O", "8f", 0.207, 0.1393, 0.3413]], "relaxed_in": "r²SCAN", "starting_structure": "a measured one from the Crystallography Open Database", "slab": {"atoms": 96, "thickness_A": 21.8, "surface_cell": {"a": 5.31, "b": 11.04, "gamma": 90.0}}}, "values": {"mean_surface_energy_J_per_m2": null, "ionisation_energy_eV": null, "electron_affinity_eV": null}, "ground_state": {"method": "r²SCAN", "program": "dft", "energy_above_hull_meV_per_atom": 0, "magnetic_order": "none"}, "notes_on_the_results": {"notes": ["As cut, the slab has an electric field inside, from a polar cut or from charge that passes between its sides, and it wasn't relaxed. Another termination of this face needn't have one. Such a field tilts a slab's levels, and makes its energy depend on its thickness. So its figures are unreliable, and none is given as a value."], "on_the_method": {"known_error": "None applies, since it gives no value."}}, "run_times": {"this_property": ["The learned potential PET-OMat, first guess at the structure, which DFT may not use (48 atoms): 12 s on 4 vCPUs (AMD EPYC).", "The learned potential PET-OMat, screening and relaxations of candidate slabs, 5 runs: from 2.0 min (at most 128 atoms, 1 face) to 13 min (at most 200 atoms, 8 faces) on 16 vCPUs, summing to 26 min.", "r²SCAN single point, 5 runs (cell with vacuum): from 9.7 min (240 atoms, 4 k-points) to 68 min (240 atoms, 20 k-points) on 32 vCPUs, summing to 2.9 h.", "r²SCAN single point, 15 runs: from 23 s (48 atoms, 28 k-points) to 19 min (144 atoms, 8 k-points, cell with vacuum) on 16 vCPUs, summing to 70 min.", "r²SCAN single point, 2 runs (48 atoms, 24 k-points): 39 to 40 s each on 4 vCPUs (AMD EPYC).", "r²SCAN relaxation in a fixed cell, 4 runs (cell with vacuum): from 4.7 min (96 atoms, 4 k-points, 7 steps) to 2.6 h (144 atoms, 8 k-points, 17 steps) on 16 vCPUs, summing to 4.4 h.", "r²SCAN single point with band energies, 2 runs (cell with vacuum): 27 min (144 atoms, 8 k-points, bands at 22 k-points) and 34 min (192 atoms, 4 k-points, bands at 12 k-points) on 16 vCPUs (AMD EPYC).", "r²SCAN single point with band energies (48 atoms, 12 k-points, bands at 1 k-point): 27 s on 4 vCPUs (AMD EPYC).", "HSE06 single point with band energies (48 atoms, 12 k-points, bands at 1 k-point): 2.5 min on 32 vCPUs (AMD EPYC).", "HSE06 single point (96 atoms, 4 k-points, cell with vacuum): 75 min on 32 vCPUs (AMD EPYC).", "Together these used 247 vCPU-hours.", "These runs were for 7 cuts of its faces together."]}}